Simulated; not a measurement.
{"formula": "Cs2Cu3F8", "space_group": "C2/m", "property": "band gap", "method": {"name": "HSE06, without phonons or spin–orbit coupling", "program": "dft", "known_error": "In our tests on 44 magnetic insulators of 3d metals, HSE06 missed the measured gap, mostly an edge of absorption, by 0.7 eV on average, and was usually too wide."}, "notes": ["Whether the gap is direct is judged in the zone of the magnetic cell, which is twice as large as the crystal's primitive cell and folds its bands.", "Excitations within a partly filled d shell can absorb light far below this gap.", "The remaining notes are on the crystal's structure and ground state.", "r²SCAN can choose the wrong magnetic order, or give one to a crystal that really has none."], "structure": {"cell": {"a": 11.887, "b": 5.859, "c": 6.84, "beta": 105.12}, "sites": [["Cs", "4i", 0.3051, 0, 0.8331], ["Cu", "2a", 0, 0, 0], ["Cu", "4h", 0, 0.2486, 0.5], ["F", "4i", 0.105, 0, 0.486], ["F", "4i", 0.3919, 0, 0.4803], ["F", "8j", 0.0502, 0.2243, 0.846]], "relaxed_in": "r²SCAN", "starting_structure": "a calculated one from the Alexandria database"}, "values": {"band_gap_eV": 4.49, "gap_type": "direct", "least_direct_gap_eV": 4.49, "sizes_of_the_largest_moments_within_atomic_spheres_μB": {"Cu": 0.83}}, "ground_state": {"method": "r²SCAN", "program": "dft", "energy_above_hull_meV_per_atom": 60, "band_gap_eV": 1.28, "magnetic_order": "antiferromagnetic"}, "run_times": {"this_property": ["HSE06 single point with band energies (26 atoms, 18 k-points, bands at 6 k-points, spin-polarised): 77 s on 16 vCPUs (Intel Xeon)."]}}